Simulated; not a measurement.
{"formula": "Sc4Rh7Ge6", "space_group": "Im-3m", "property": "shifts of the vibrations at Γ with pressure", "method": {"name": "harmonic modes at Γ, from force constants by perturbation theory in r²SCAN, in cells with 2% less and more volume, with the shape and atoms relaxed", "program": "The DFT code, with our own scripts for the modes and their slopes", "known_error": "In our only test on a metal, Sb, the slope was nearly twice the measured one, while in 14 insulators without moments, half of 62 measured slopes, all under 10 cm⁻¹ per GPa, were met within 0.4."}, "notes": ["A Grüneisen parameter is −d ln ν/d ln V, and a slope is that times the frequency over the bulk modulus, both at zero pressure and 0 K.", "In our tests, two codes' Grüneisen parameters differed by up to 0.15 for lines above 170 cm⁻¹, and mostly by up to 0.4 for those from 90 to 150, and none under 90 was compared. For a line near 90 cm⁻¹ that pressure softens fast, they were −5.9 and −4.4.", "In our tests on 20 non-magnetic metals in r²SCAN, 1.5 times the k-points along each axis changed the highest line's Grüneisen parameter by 3% or less in 18, and by 10 and 14% in the other two.", "The k-points can move a metal's low modes far: in our tests a denser mesh raised one by half in one metal, and made a large imaginary one real in another."], "caution": "Some of these results are doubtful; see the notes after them.", "values": {"highest_mode_slope_cm-1_per_GPa": 3.0, "highest_mode_gruneisen_parameter": 1.82, "least_gruneisen_parameter_of_modes_from_50_cm-1": 1.2, "modes": [{"frequency_cm-1": 74, "symmetry": "T1u", "allowed_in": "infrared", "gruneisen_parameter": 1.9, "slope_cm-1_per_GPa": 0.9, "kinetic_energy_and_motion": "Sc 43%, Ge 32%, Rh 25%"}, {"frequency_cm-1": 125, "symmetry": "T1g", "allowed_in": "neither Raman nor infrared", "gruneisen_parameter": 1.2, "slope_cm-1_per_GPa": 0.9, "kinetic_energy_and_motion": "Rh 82%, Ge 18%"}, {"frequency_cm-1": 128, "symmetry": "T2u", "allowed_in": "neither Raman nor infrared", "gruneisen_parameter": 1.8, "slope_cm-1_per_GPa": 1.4, "kinetic_energy_and_motion": "Ge 53%, Sc 46%"}, {"frequency_cm-1": 149, "symmetry": "T1u", "allowed_in": "infrared", "gruneisen_parameter": 2.7, "slope_cm-1_per_GPa": 2.5, "kinetic_energy_and_motion": "Rh 84%"}, {"frequency_cm-1": 153, "symmetry": "A2u", "allowed_in": "neither Raman nor infrared", "gruneisen_parameter": 2.6, "slope_cm-1_per_GPa": 2.5, "kinetic_energy_and_motion": "Sc 100%"}, {"frequency_cm-1": 157, "symmetry": "T2u", "allowed_in": "neither Raman nor infrared", "gruneisen_parameter": 1.9, "slope_cm-1_per_GPa": 1.8, "kinetic_energy_and_motion": "Rh 98%"}, {"frequency_cm-1": 161, "symmetry": "T2g", "allowed_in": "Raman", "gruneisen_parameter": 1.5, "slope_cm-1_per_GPa": 1.5, "kinetic_energy_and_motion": "Rh 59%, Ge 41%"}, {"frequency_cm-1": 166, "symmetry": "Eg", "allowed_in": "Raman", "gruneisen_parameter": 1.9, "slope_cm-1_per_GPa": 1.9, "kinetic_energy_and_motion": "Ge 61%, Rh 39%"}, {"frequency_cm-1": 177, "symmetry": "A2g", "allowed_in": "neither Raman nor infrared", "gruneisen_parameter": 1.8, "slope_cm-1_per_GPa": 1.9, "kinetic_energy_and_motion": "Rh 100%; stretches Rh–Ge"}, {"frequency_cm-1": 187, "symmetry": "T1u", "allowed_in": "infrared", "gruneisen_parameter": 1.9, "slope_cm-1_per_GPa": 2.2, "kinetic_energy_and_motion": "Rh 48%, Sc 42%"}, {"frequency_cm-1": 194, "symmetry": "T1g", "allowed_in": "neither Raman nor infrared", "gruneisen_parameter": 1.74, "slope_cm-1_per_GPa": 2.0, "kinetic_energy_and_motion": "Ge 82%, Rh 18%; stretches Rh–Ge"}, {"frequency_cm-1": 195, "symmetry": "T1u", "allowed_in": "infrared", "gruneisen_parameter": 2.65, "slope_cm-1_per_GPa": 3.1, "kinetic_energy_and_motion": "Sc 83%, Rh 15%"}, {"frequency_cm-1": 204, "symmetry": "Eu", "allowed_in": "neither Raman nor infrared", "gruneisen_parameter": 2.12, "slope_cm-1_per_GPa": 2.6, "kinetic_energy_and_motion": "Sc 100%"}, {"frequency_cm-1": 218, "symmetry": "T2g", "allowed_in": "Raman", "gruneisen_parameter": 1.68, "slope_cm-1_per_GPa": 2.2, "kinetic_energy_and_motion": "Ge 59%, Rh 41%; stretches Rh–Ge"}, {"frequency_cm-1": 226, "symmetry": "T1u", "allowed_in": "infrared", "gruneisen_parameter": 2.24, "slope_cm-1_per_GPa": 3.1, "kinetic_energy_and_motion": "Ge 73%, Rh 27%; stretches Rh–Ge"}, {"frequency_cm-1": 241, "symmetry": "A1g", "allowed_in": "Raman", "gruneisen_parameter": 1.8, "slope_cm-1_per_GPa": 2.6, "kinetic_energy_and_motion": "Ge 100%; stretches Rh–Ge"}, {"frequency_cm-1": 261, "symmetry": "T2u", "allowed_in": "neither Raman nor infrared", "gruneisen_parameter": 1.72, "slope_cm-1_per_GPa": 2.7, "kinetic_energy_and_motion": "Sc 54%, Ge 46%"}, {"frequency_cm-1": 275, "symmetry": "T1u", "allowed_in": "infrared", "gruneisen_parameter": 1.68, "slope_cm-1_per_GPa": 2.8, "kinetic_energy_and_motion": "Rh 47%, Ge 43%; stretches Rh–Ge"}, {"frequency_cm-1": 276, "symmetry": "Eg", "allowed_in": "Raman", "gruneisen_parameter": 1.82, "slope_cm-1_per_GPa": 3.0, "kinetic_energy_and_motion": "Rh 61%, Ge 39%; stretches Rh–Ge"}], "bulk_modulus_GPa": 165}, "structure": {"cell": {"a": 8.122}, "sites": [["Sc", "8c", 0.25, 0.25, 0.25], ["Rh", "2a", 0, 0, 0], ["Rh", "12d", 0.25, 0, 0.5], ["Ge", "12e", 0.3152, 0, 0]], "relaxed_in": "r²SCAN", "starting_structure": "a calculated one from the Materials Project"}, "ground_state": {"method": "r²SCAN", "program": "dft", "energy_above_hull_meV_per_atom": 0, "magnetic_order": "none"}, "notes_on_the_results": {"notes": ["If it's really a metal, free electrons largely hide the infrared lines.", "A separate calculation of its harmonic spectrum, by frozen waves, found no imaginary mode at its own wavevectors."]}, "run_times": {"this_property": ["r²SCAN relaxation in a fixed cell, 3 runs (17 atoms, 7×7×7 k-mesh): from 9 s (1 step) to 13 s (3 steps) on 16 vCPUs (AMD EPYC), summing to 35 s.", "r²SCAN DFPT Γ-point phonons with their ground state, 3 runs (17 atoms, 7×7×7 k-mesh): 30 to 35 min each on 16 vCPUs (AMD EPYC), summing to 99 min.", "Together these used 27 vCPU-hours."]}}